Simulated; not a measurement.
{"formula": "SrCu2GeS4", "space_group": "P3_221", "property": "point defect", "of": {"defect": "F on S's site", "site": ["S", "6c", 0.0371, 0.5277, 0.948]}, "method": {"name": "r²SCAN supercell at one k-point, searched from several starting structures in PBEsol, corrected for its size, and set against HSE06's band edges", "program": "VASP 6.6.1, with our DFT code for the band edges and the permittivity, and pydefect 0.10.1 for the correction", "known_error": "Twenty donors' levels were 0.15 eV from measured ones on average, but the seven deeper than 0.1 eV were 0.4 off and the worst 1.4; formation energies were 0.5 eV off for Schottky and Frenkel pairs, nearly all in halides, and a like calculation of neutral oxygen vacancies was 0.8 eV off."}, "notes": ["F₂ is taken as no richer than at 1000 K and 1 bar, and all else is at 0 K.", "Only the nearest neighbours are listed, so longer bonds may be left out.", "The remaining notes are on the crystal's structure and ground state.", "r²SCAN puts Cu's and Ag's filled d levels too high, so such a compound's gap is typically 0.6 to 1.1 eV too narrow, and can close."], "structure": {"cell": {"a": 6.138, "c": 15.208}, "sites": [["Sr", "3a", 0.4454, 0, "2/3"], ["Cu", "6c", 0.0752, 0.4237, 0.5782], ["Ge", "3b", 0.2854, 0, "1/6"], ["S", "6c", 0.0371, 0.5277, 0.948], ["S", "6c", 0.1022, 0.7674, 0.5022]], "relaxed_in": "r²SCAN", "starting_structure": "a measured one from the Crystallography Open Database"}, "values": {"host_band_gap_eV": 2.39, "stable_charges": [1, -1], "transition_levels": [{"charges": "+1/-1", "above_valence_band_eV": 1.06, "below_conduction_band_eV": 1.32}], "formation_energy_with_fermi_level_at_valence_band_top_eV": {"+1": 0.9, "0": 2.47, "-1": 3.02}, "formation_energy_with_fermi_level_in_mid_gap_eV": 1.83, "growth_for_these_energies": {"favours_the_defect": "most", "chemical_potentials_from_elements_at_0_K_eV": {"F": -4.3, "S": -0.86}, "in_equilibrium_with": ["elemental Cu", "elemental Ge", "solid SrF₂ from the Materials Project", "solid Cu₃GeS₄ from Alexandria"]}}, "ground_state": {"method": "r²SCAN", "program": "our DFT code", "energy_above_hull_meV_per_atom": 0, "magnetic_order": "none"}, "notes_on_the_results": {"notes": ["Charges from +1 to −1 were calculated, in a supercell of 72 atoms whose images lie 10.6 Å apart. There, at one mean-value k-point, away from Γ, VASP relaxed 14 defect structures with PBEsol, and then, with r²SCAN, the best at each charge that the defect held. A relaxation stops, often at its first step in the second functional, once it is predicted to gain under 4 meV more in the first or 8 meV in the second, and that gain is counted. One that runs out of steps may have up to 50 meV left. The size correction (after Kumagai and Oba) uses a static permittivity of 10.7 to 11.0 by axis. Of three sites it is on the one that is lowest at a charge of +1, by 0.05 and 0.15 eV in PBEsol. Its other charges were started only there, and on another site its levels may differ. Of the four sites that S has, only three were calculated.", "Aligned by the mean electrostatic potential, HSE06's valence-band top lies 0.65 eV below r²SCAN's, and its conduction-band bottom 0.19 eV above r²SCAN's, whose gap is 1.55 eV with the supercell's settings. Unless it is said below, a deep level stays put while those edges move, so its depth changes by that edge's shift.", "The level (+1/−1) takes more than one electron at once (negative U), and there the charge 0 lies 0.51 eV higher.", "At a charge of +1, it has 1 Ge at 1.85 Å and 1 Sr at 2.70 Å, where S had 1 Ge at 2.23 Å, 2 Cu at 2.29 to 2.34 Å and 2 Sr at 3.15 to 3.20 Å (of which 1 Sr is now 3.94 Å away and 2 Cu are now 3.04 to 3.11 Å away), and lies 0.8 Å off the site. At a charge of −1, it has 1 Cu at 2.02 Å and 1 Sr at 2.27 Å, where S had 1 Ge at 2.23 Å, 2 Cu at 2.29 to 2.34 Å and 2 Sr at 3.15 to 3.20 Å (of which 1 Sr is now 4.30 Å away, 1 Cu is now 3.40 Å away and 1 Ge is now 3.07 Å away), and lies 1.5 Å off the site.", "The remaining notes are on the crystal's structure and ground state.", "The crystal's relaxation began in space group P3_2 with 24 atoms in the primitive cell, and ended within 0.03 Å of the higher symmetry of space group P3_221.", "An estimate puts this formula's other structure higher. It rests on a stored DFT result in ABINIT's r²SCAN, shifted by a fit to the scale of our DFT code's r²SCAN. Only the shift depends on a structure that a learned potential relaxed."]}, "run_times": {"this_property": ["Our DFT code, r²SCAN single point, 2 runs (24 atoms): 23 s (72 k-points) and 28 s (32 k-points) on 4 vCPUs.", "Our DFT code, HSE06 single point with band energies (24 atoms, 32 k-points, bands at 4 k-points): 4.4 min on 16 vCPUs (AMD EPYC).", "Our DFT code, r²SCAN single point with band energies (24 atoms, 50 k-points, bands at 4 k-points): 16 s on 16 vCPUs (AMD EPYC).", "Our DFT code, r²SCAN DFPT Γ-point phonons, permittivity and Born charges with their ground state (24 atoms, 36 k-points, further k-points of its own for the field's response): 4.0 min on 16 vCPUs (Intel Xeon).", "pydefect, finite-size charge corrections, 16 runs: 2 to 4 s each on 4 vCPUs, summing to 40 s.", "Its runs, timed or not, include those on the perfect crystal, and any on an element, but not those behind its hull of competing phases."]}}